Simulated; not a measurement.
{"formula": "La4Co3MnO12", "space_group": "P-1", "property": "magnetic ground state among collinear orders", "method": {"name": "r²SCAN+U (U = 2.3 eV on Co and 1.7 eV on Mn)", "program": "dft", "known_error": "On oxides and halides with a U in our tests, it told rightly whether a magnet has a net moment or is an antiferromagnet in 158 of 184, missed measured ordered moments by 0.3 μB on average, and gave an order to 10 of 11 that really have none. Its competing phases and elements may have used one too. Put on one zero, their energies agreed within 0.13 meV per atom in nine of ten, but about one magnetic run in fifty ended in another state."}, "notes": ["The moments are spins alone, and a site's is that within a sphere whose radius is about 0.4 of its atom's shortest bond.", "A label such as Co1 counts that element's sites, in the structure's order.", "In our tests on oxides, the gap in r²SCAN with a U missed measured ones by 0.5 eV on average, and was about as often too wide as too narrow."], "caution": "Some of these results are doubtful; see the notes after them.", "structure": {"cell": {"a": 5.512, "b": 5.493, "c": 7.739, "alpha": 89.95, "beta": 89.69, "gamma": 89.82}, "sites": [["La", "2i", 0.0053, 0.5258, 0.7526], ["La", "2i", 0.4949, 0.0248, 0.7513], ["Co", "1a", 0, 0, 0], ["Co", "1b", 0, 0, 0.5], ["Co", "1e", 0.5, 0.5, 0], ["Mn", "1h", 0.5, 0.5, 0.5], ["O", "2i", 0.0665, 0.006, 0.243], ["O", "2i", 0.2211, 0.2664, 0.9644], ["O", "2i", 0.2322, 0.2861, 0.5357], ["O", "2i", 0.2644, 0.7778, 0.9646], ["O", "2i", 0.2884, 0.7705, 0.5374], ["O", "2i", 0.4322, 0.5093, 0.2581]], "relaxed_in": "r²SCAN+U (U = 2.3 eV on Co and 1.7 eV on Mn)", "starting_structure": "a guess, made by putting other elements into another crystal's structure, and relaxing or resizing it with learned potentials"}, "values": {"magnetic_order": "ferromagnetic", "kind_of_order_is_decided_in_this_method": true, "net_moment_μB_per_formula_unit": 10.0, "magnetisation_T": 0.5, "site_moments_μB": {"Co1": 1.6, "Co2": 2.46, "Co3": 2.4, "Mn": 2.76, "O2": -0.04}, "list_of_orders": [{"order": "parallel spins", "energy_meV_per_magnetic_atom": 0}, {"order": "spins opposed in half of the Co1–Co2 pairs at 3.87 Å, half of the Co3–Mn pairs at 3.87 Å, none of the Co1–Co3 pairs at 3.89 Å and none of the Co1–Co1 pairs at 5.49 Å", "energy_meV_per_magnetic_atom": 20}, {"order": "spins opposed in all of the Co1–Co2 pairs at 3.87 Å, all of the Co3–Mn pairs at 3.87 Å, none of the Co1–Co3 pairs at 3.89 Å and none of the Co1–Co1 pairs at 5.49 Å", "energy_meV_per_magnetic_atom": 44}, {"order": "Co opposed to Mn (spins opposed in none of the Co1–Co2 pairs at 3.87 Å, all of the Co3–Mn pairs at 3.87 Å, none of the Co1–Co3 pairs at 3.89 Å and none of the Co1–Co1 pairs at 5.49 Å)", "energy_meV_per_magnetic_atom": 51}, {"order": "spins opposed in all of the Co1–Co2 pairs at 3.87 Å, all of the Co3–Mn pairs at 3.87 Å, all of the Co1–Co3 pairs at 3.89 Å and none of the Co1–Co1 pairs at 5.49 Å", "energy_meV_per_magnetic_atom": 130}]}, "ground_state": {"method": "r²SCAN+U", "program": "dft", "energy_above_hull_meV_per_atom": 3}, "notes_on_the_results": {"notes": ["By their coarse meshes of k-points, the list's energies can be several meV off.", "The pairs that O bridges at over 140° are Co–O–Co at 3.87 Å (158°) and 3.89 Å (161°); and Co–O–Mn at 3.87 Å (158°) and 3.89 Å (158 to 160°).", "No state is clearly lower than this one, of those found from 43 collinear starts. The list's distances and energies, per Co or Mn atom, are from rougher runs with fewer k-points, on the structure relaxed from parallel spins. With the two compared states relaxed and with the full k-points, the best other state lies 18.0 meV per Co or Mn atom higher. The list leaves out further states, from +44 up.", "The electrons with a U may settle in several states, and this is the lowest that a search found in this cell. A run that starts from free atoms' orbitals, with high parallel spins, ends instead in a metal. That lies 24 meV per atom above the lowest state that a search of the orbitals finds, with both on a starting guess that a learned potential had relaxed and DFT hadn't."]}}